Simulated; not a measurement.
{"formula": "KCo2O4", "space_group": "Pmmn", "property": "relaxed structure and formation energy", "method": {"name": "r²SCAN+U (U = 2.3 eV on Co)", "program": "dft", "known_error": "On oxides and halides with a U in our tests, it missed measured formation enthalpies by 0.03 eV per atom and volumes by 1% on average. Its competing phases and elements may have used any of our builds. Put on one zero, their energies agreed within 0.13 meV per atom in nine of ten, but about one magnetic run in fifty ended in another state."}, "notes": ["A learned potential took the relaxation's first steps, and DFT finished it. No distortion of lower symmetry was looked for, except any that an order of spins or orbitals brings, so the crystal may be unstable against one.", "The hull is built from a list of measured and predicted phases of these elements, in the same method. Most of those were relaxed by a learned potential and then loosely by DFT, which in a few left the potential's cell as it was.", "The energies of the metals with a U, and of O₂, F₂ and Cl₂, each have a shift that is fitted to measured formation enthalpies.", "A label such as K1 counts that element's sites, in the structure's order.", "The formation energy is relative to bcc K, Co's fitted energy and O₂'s fitted energy.", "The relaxed crystal is itself among the listed phases, one from the Materials Project.", "Its gap is called direct or indirect in the zone of the magnetic cell, which is twice as large as the crystal's primitive cell and folds its bands.", "In our tests on oxides, the gap in r²SCAN with a U missed measured ones by 0.5 eV on average, and was about as often too wide as too narrow.", "r²SCAN+U can choose the wrong magnetic order, or give one to a crystal that really has none."], "caution": "Some of these results are doubtful; see the notes after them.", "values": {"formation_energy_eV_per_atom": -1.343, "energy_above_hull_meV_per_atom": 0, "band_gap_eV": 1.37, "gap_is_direct": true, "least_direct_gap_eV": 1.37, "density_g_per_cm3": 4.27, "volume_Å3_per_atom": 12.27, "magnetic_order": "antiferromagnetic", "kind_of_order_is_decided_in_this_method": true, "net_moment_μB_per_formula_unit": 0.0, "dimensions_of_bonding": 3, "is_polar": false, "nearest_neighbours_Å": {"Co–O": 1.87, "K–O": 2.62}, "neighbours": {"K1 and K2": "6 O at 2.62 to 2.75 Å", "Co1 and Co2": "6 O at 1.87 to 1.91 Å [CoO₆ octahedron, angles 83 to 97°]", "O1 and O2": "3 Co at 1.88 to 1.91 Å and 1 K at 2.62 to 2.63 Å", "O3": "3 Co (1 at 1.87 and 2 at 1.91 Å) and 2 K at 2.72 and 2.75 Å"}, "shortest_distances_of_other_pairs_Å": {"Co–Co": 2.82, "K–Co": 3.13, "K–K": 3.41}, "lowest_mixture_of_other_formulas": [{"formula": "K3Co5O10", "space_group": "P1", "share_of_atoms": 0.643, "formation_energy_eV_per_atom": -1.373, "structure_is_from": "our own calculations"}, {"formula": "KCo3O6", "space_group": "C2/m", "share_of_atoms": 0.357, "formation_energy_eV_per_atom": -1.236, "structure_is_by_analogy": true}], "energy_above_that_mixture_meV_per_atom": -19}, "structure": {"origin_choice": 2, "cell": {"a": 5.661, "b": 12.454, "c": 4.875}, "sites": [["K", "2a", 0.25, 0.25, 0.1444], ["K", "2b", 0.25, 0.75, 0.467], ["Co", "4c", 0, 0, 0], ["Co", "4e", 0.25, 0.0011, 0.5001], ["O", "4e", 0.25, 0.0776, 0.8357], ["O", "4e", 0.25, 0.5762, 0.1622], ["O", "8g", 0.0011, 0.5779, 0.6713]], "relaxed_in": "r²SCAN+U (U = 2.3 eV on Co)", "before_relaxation": {"source": "a calculated one from the Materials Project", "space_group": "Pmmn", "origin_choice": 2, "cell": {"a": 5.626, "b": 12.426, "c": 4.874}, "sites": [["K", "2a", 0.25, 0.25, 0.1361], ["K", "2b", 0.25, 0.75, 0.4611], ["Co", "4c", 0, 0, 0], ["Co", "4e", 0.25, 0.0014, 0.5002], ["O", "4e", 0.25, 0.077, 0.8318], ["O", "4e", 0.25, 0.5753, 0.1662], ["O", "8g", 0.0013, 0.578, 0.6661]]}}, "notes_on_the_results": {"notes": ["Through its 6 O, each Co shares edges with 6 Co. That count leaves out K.", "Another structure of this formula, one built by analogy with a form of KMn₂O₄, in space group P2/m, lies 35 meV per atom above the crystal.", "Occupations of the d shells' natural orbitals, out of 1 for each spin, with U = 2.3 eV on Co: Co1, majority 1.00 × 3, 0.56, 0.55 and minority 0.99 × 2, 0.42, 0.40, 0.17; Co2, 0.99 × 2, 0.98, 0.34 × 2 in both spins.", "The electrons with a U may settle in several states, and this is the lowest that a search found in this cell."]}, "run_times": {"relaxation_and_ground_state": ["The learned potential PET-OMat, first guess at the structure, which DFT may not use (28 atoms): 12 s on 4 vCPUs (AMD EPYC).", "r²SCAN+U single point, 16 runs: from 18 s (28 atoms, 24 k-points, light settings) to 2.1 min (28 atoms, 24 k-points, spin-polarised) on 4 vCPUs (Intel Xeon), summing to 16 min.", "r²SCAN+U single point, 26 runs (spin-polarised): from 21 s (56 atoms, 16 k-points, light settings) to 1.8 min (56 atoms, 60 k-points) on 16 vCPUs, summing to 19 min.", "r²SCAN+U search for the lowest filling of the orbitals, 3 runs (spin-polarised, light settings): from 2.9 min (56 atoms, 4 k-points) to 28 min (28 atoms, 8 k-points) on 4 vCPUs (Intel Xeon), summing to 49 min.", "r²SCAN+U relaxation, 2 runs (spin-polarised): 35 s (28 atoms, 24 k-points, 6 steps) and 61 s (56 atoms, 16 k-points, 4 steps) on 16 vCPUs (Intel Xeon).", "r²SCAN+U single point (28 atoms, 24 k-points, spin-polarised): 4.3 min on 4 vCPUs (Intel Xeon).", "r²SCAN+U single point with band energies, 2 runs (56 atoms, 60 k-points, spin-polarised): 95 s (bands at 4 k-points) and 2.6 min (bands at 54 k-points) on 16 vCPUs (Intel Xeon).", "Together these used 11 vCPU-hours."]}}